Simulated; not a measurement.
{"formula": "Al2Mo3O12", "space_group": "P2_1/c", "property": "the electronic and static permittivities, Born charges and optical vibrations at Γ", "method": {"name": "the dielectric response, starting from the crystal as relaxed in r²SCAN+D4", "program": "our DFT code", "run_in": "r²SCAN+D4", "as_run": ["Our DFT code calculated the response to a field by perturbation theory in r²SCAN, and the vibrations at Γ from displacements in r²SCAN+D4, for the relaxed crystal."], "by_quantity": ["birefringence: r²SCAN, of the electrons alone, at long wavelengths; in size", "electronic permittivity: r²SCAN", "refractive index: r²SCAN, of the electrons alone, at long wavelengths"], "in_general": "Perturbation theory gives the electronic permittivity and, except in most magnets, the Born charges. Where it can't take the ground state's functional, another stands in. Harmonic vibrations give the ions' part. Against measurements, r²SCAN's electronic permittivity was typically 5% off (HSE06's 2%), at worst 31% high or 66% low, and the top frequency 3%. Across 120 crystals, r²SCAN's static permittivity was typically 4% off below 20, and 21% above. Our DFT code gives the electrons' response and force constants. A repeat uses VASP. Our own scripts take slopes where runs give only forces or Berry phases, impose symmetry and sum rules, find the modes, and apply Gonze and Lee's formulas."}, "notes": ["Our DFT code calculated the response to a field by perturbation theory in r²SCAN, and the vibrations at Γ from displacements in r²SCAN+D4, for the relaxed crystal."], "values": {"electronic_permittivity": "3.1 (in r²SCAN)", "static_permittivity": 6.7, "refractive_index": "1.759 (in r²SCAN)", "birefringence": "0.022 (in r²SCAN)", "lowest_optical_vibration_at_Γ_in_cm⁻¹": 35, "highest_vibration_at_Γ_without_the_longitudinal_shift_in_cm⁻¹": 1049, "highest_vibration_at_Γ_with_the_longitudinal_shift_in_cm⁻¹": 1050}, "structure": {"cell": {"a": 15.396, "b": 9.029, "c": 15.355, "beta": 109.14}, "sites": [["Al", "4e", 0.0495, 0.0387, 0.1769], ["Al", "4e", 0.1856, 0.0265, 0.5665], ["Al", "4e", 0.3188, 0.5365, 0.437], ["Al", "4e", 0.4197, 0.5205, 0.8118], ["Mo", "4e", 0.0183, 0.7459, 0.0158], ["Mo", "4e", 0.1352, 0.1249, 0.7751], ["Mo", "4e", 0.2158, 0.6278, 0.8633], ["Mo", "4e", 0.253, 0.1125, 0.1123], ["Mo", "4e", 0.3836, 0.6168, 0.2334], ["Mo", "4e", 0.4876, 0.2475, 0.4932], ["O", "4e", 0.004, 0.6096, 0.587], ["O", "4e", 0.0197, 0.6847, 0.4083], ["O", "4e", 0.0478, 0.4988, 0.2789], ["O", "4e", 0.0735, 0.1208, 0.503], ["O", "4e", 0.0963, 0.19, 0.265], ["O", "4e", 0.1217, 0.6515, 0.0697], ["O", "4e", 0.1247, 0.5994, 0.7595], ["O", "4e", 0.1459, 0.072, 0.1255], ["O", "4e", 0.169, 0.084, 0.6793], ["O", "4e", 0.1975, 0.5304, 0.9548], ["O", "4e", 0.2333, 0.1097, 0.8742], ["O", "4e", 0.228, 0.6809, 0.3859], ["O", "4e", 0.249, 0.2068, 0.5677], ["O", "4e", 0.276, 0.5173, 0.5375], ["O", "4e", 0.295, 0.5666, 0.1328], ["O", "4e", 0.3194, 0.567, 0.8512], ["O", "4e", 0.3397, 0.1012, 0.2204], ["O", "4e", 0.3602, 0.5587, 0.3331], ["O", "4e", 0.3938, 0.6887, 0.735], ["O", "4e", 0.4098, 0.1073, 0.988], ["O", "4e", 0.4032, 0.6835, 0.4998], ["O", "4e", 0.4472, 0.1401, 0.3932], ["O", "4e", 0.4857, 0.5314, 0.2323], ["O", "4e", 0.4999, 0.639, 0.9078]], "relaxed_in": "r²SCAN+D4", "starting_structure": "a measured one from the Crystallography Open Database"}, "notes_on_the_results": {"notes": ["Electronic permittivity ε∞, with the ions held: 3.10 along b, and from 3.06 to 3.13 in the plane of a and c, with a mean of 3.10. Well below the gap and above the vibrations, the mean gives a refractive index of 1.759, and the birefringence is 0.022.", "Born charges in e, as means over directions, with their range over an element's sites: Al +4.30 to +4.45, Mo +3.79 to +3.97, O −1.86 to −1.61.", "Static permittivity, with the ions free and the cell held: 6.81 along b, and from 6.47 to 6.79 in the plane of a and c, with a mean of 6.69. Of the 3.60 that the ions add to the mean, 0.28 comes from the vibration at 436 cm⁻¹ (kinetic energy 60% Al and 32% O). The lowest vibration that adds 0.1 or more is at 378 cm⁻¹ (72% O and 19% Al), and adds 0.22. The polar vibrations' mean frequency, weighted by what each adds and taken over inverse squares, is 372 cm⁻¹. That leaves out those under 109 cm⁻¹, which together add only 0.10.", "Optical vibrations at Γ, without the longitudinal shift, run from 35 to 1049 cm⁻¹, and number 405. The lowest one's kinetic energy is 53% O and 41% Mo, and the highest one's 89% O and 11% Mo. With the field that a long polar wave brings, the highest frequency in any direction is 1050 cm⁻¹."]}, "run_times": {"this_calculation": ["Our DFT code, r²SCAN+D4 finite-difference Γ-point phonons with their ground state (136 atoms, 9 k-points): 11 h on 16 vCPUs (Intel Xeon).", "Our DFT code, r²SCAN DFPT permittivity and Born charges with their ground state (136 atoms, 9 k-points, further k-points of its own for the field's response): 3.4 min on 16 vCPUs (AMD EPYC).", "Together these used 177 vCPU-hours."]}}